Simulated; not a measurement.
{"formula": "Sc12Ni6Pt", "space_group": "Im-3", "property": "magnetic moments under pressure", "method": {"name": "r²SCAN, from cells of slightly less and more volume with the shape and atoms relaxed, at 0 K", "program": "dft", "known_error": "In our tests of r²SCAN on three strongly magnetic metals, the net moment's fall with pressure was within 12% of the measured one in two of them, but three times too small in YFe₂, and in 29 crystals whose d ln m/d ln V was 1 or more, another meta-GGA found no magnetic order in half, and typically differed by a factor of two in the rest."}, "notes": ["The values leave out spin–orbit coupling."], "caution": "Some of these results are doubtful; see the notes after them.", "structure": {"cell": {"a": 8.895}, "sites": [["Sc", "24g", 0, 0.1846, 0.2928], ["Ni", "12e", 0.132, 0, 0.5], ["Pt", "2a", 0, 0, 0]], "relaxed_in": "r²SCAN", "starting_structure": "a calculated one from the Alexandria database"}, "values": {"log_moment_slope_with_log_volume": null, "hydrostatic_bulk_modulus_GPa": 87.5}, "ground_state": {"method": "r²SCAN", "program": "dft", "energy_above_hull_meV_per_atom": 53, "magnetic_order": "ferromagnetic", "kind_of_order_is_decided_in_this_method": false}, "notes_on_the_results": {"notes": ["With 2% less and more volume (steps of 0.02 in ln V), and the shape and atoms relaxed, in the same magnetic order, the pressure changes by +1.82 and −1.67 GPa, which is a bulk modulus of 87.5 GPa.", "The integral of the spin density's size, which is 0.22 μB per atom, changes by −0.91% when squeezed and by +0.16% when stretched. Those make no single slope, as where the spin state changes. The squeezed side alone gives a d ln m/d ln V of 0.46 and the stretched side 0.08, and neither counts as a result.", "The remaining notes are on the crystal's structure and ground state.", "The magnetic order is undecided, since a rougher run with opposed spins, which are slight within the atomic spheres, ended near or below parallel spins and wasn't followed up. DFT often gives a metal weak moments that the real one lacks, so this one's may not be real."]}, "run_times": {"this_property": ["r²SCAN relaxation in a fixed cell, 3 runs (19 atoms, 256 k-points, spin-polarised): from 40 s (2 steps) to 80 s (4 steps) on 16 vCPUs (Intel Xeon), summing to 3.3 min."]}}